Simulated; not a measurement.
{"formula": "ErCuSn", "space_group": "P6_3/mmc", "property": "surface energy and work function", "of": {"face": "(2 1 -3 0)", "termination": "half a plane of Er, with CuSn at 0.49 Å beneath it as cut"}, "method": {"name": "r²SCAN on a slab", "program": "our DFT code", "known_error": "In our r²SCAN tests, work functions were 0.2 eV too low on average and up to 0.7 (37 faces of 16 crystals), and five elements' mean surface energies within 21% of measurement; compounds' are untested."}, "notes": ["The surface stress is rough: in our test on one face of a metal, it went from 0.8 to 1.9 N/m with the mesh and the thickness.", "The cut leaves half of one plane on each side, and a face that ends in a whole plane can have very different values.", "The cut breaks 16.1 Er–Cu (3.16 Å), 16.1 Er–Sn (3.16 Å), 6.9 Cu–Sn (2.57 Å) and 2.3 Er–Er (3.68 Å) bonds per nm², for the two new faces together.", "The slab is bare and stoichiometric. A learned potential (PET-OMat) chose its cut and starting positions, from which r²SCAN relaxed it, with its middle held. A reconstruction may have been missed, and no other thickness was tried.", "The values leave out spin–orbit coupling.", "The remaining notes are on the crystal's structure and ground state.", "A real form can lie above another if it is made at high pressure or temperature. DFT can also misrank two forms, as r²SCAN puts rutile above anatase, and hcp Co above bcc.", "Er is calculated as trivalent, with its 4f electrons held in the core, so their moment and levels are left out. Its PAW file is pslibrary's, regenerated with an added f projector that was set by agreement with VASP.", "The ground state's values with spin–orbit coupling are our DFT code's without it, plus the changes that VASP finds in r²SCAN, since our DFT code can't add it with our PAW files that hold 4f electrons in the core."], "caution": "Some of these results are doubtful; see the notes after them.", "values": {"surface_energy_J_per_m2": 1.42, "work_function_eV": 3.59, "tensile_surface_stress_averaged_over_directions_N_per_m": 0.8, "outer_atoms_move_out_from_slab_middle_A": {"Er": -0.34}}, "structure": {"cell": {"a": 4.456, "c": 7.363}, "sites": [["Er", "2a", 0, 0, 0], ["Cu", "2c", "1/3", "2/3", 0.25], ["Sn", "2d", "1/3", "2/3", 0.75]], "relaxed_in": "r²SCAN", "starting_structure": "a calculated one from the Materials Project", "slab": {"atoms": 42, "thickness_A": 10.2, "surface_cell": {"a": 7.36, "b": 11.79, "gamma": 90.0}}}, "ground_state": {"method": "r²SCAN", "program": "our DFT code", "energy_above_hull_meV_per_atom": 80, "magnetic_order_without_4f_moments": "none"}, "notes_on_the_results": {"notes": ["Relaxing forms new Cu–Sn bonds of 2.70 Å in place of severed ones.", "Relaxed in a learned potential, the crystal itself gains a little by distorting, which may have lowered this surface energy by up to 0.13 J/m².", "Another cut of this face gives 1.48 J/m².", "The remaining notes are on the crystal's structure and ground state.", "The crystal lies 80 meV per atom above another structure of this formula, one built by analogy with a form of ErAuSn, in space group F-43m."]}, "run_times": {"this_property": ["The learned potential PET-OMat, first guess at the structure, which DFT may not use (6 atoms): 7 s on 4 vCPUs (AMD EPYC).", "The learned potential PET-OMat, screening and relaxations of candidate slabs, 4 runs (at most 112 atoms): from 71 s (1 face) to 5.8 min (13 faces) on 16 vCPUs (AMD EPYC), summing to 11 min.", "Our DFT code, r²SCAN relaxation in a fixed cell, 7 runs (cell with vacuum): from 69 s (42 atoms, 20 k-points, 6 steps) to 4.6 min (60 atoms, 15 k-points, 8 steps) on 16 vCPUs (AMD EPYC), summing to 19 min.", "Our DFT code, r²SCAN single point, 11 runs: from 35 s (6 atoms, 1,519 k-points) to 6.7 min (60 atoms, 28 k-points, cell with vacuum) on 16 vCPUs, summing to 27 min.", "Our DFT code, r²SCAN single point (6 atoms, 1,820 k-points): 2.1 min on 4 vCPUs (Intel Xeon).", "Together these used 15 vCPU-hours.", "These runs were for 7 cuts of its faces together."]}}